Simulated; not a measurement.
{"material": "amorphous SiO₂/largely crystalline HfO₂ with an oxide layer of Sm", "family": "dipole layers between amorphous silica and largely crystalline hafnia", "design": {"dopant": "Sm", "codopant": null, "share": 50}, "added_cations_1e14_per_cm2": {"Sm": 7.26}, "method": "Learned potentials made this structure. NEP89 quenched the two films, and PET-MAD relaxed them, and then, with every mass set to 25 u, melted the middle of the stack at 5000 K, held it at 3200 K for 4.5 ps, cooled it to 1400 K in 9 ps and then to 100 K, and relaxed it. r²SCAN in our DFT code at 500 eV (PAW, Γ point, dipole correction) then relaxed it for up to 12 steps, towards 0.12 eV/Å. Atoms tagged 0 stayed where the potentials put them, and those tagged 2 moved as one body. The undoped stacks' and crystalline oxides' values were calculated beforehand in our DFT code, with the same PAW files. A threshold shift is the vacuum step of a blank, which is the same stack with a layer of HfO₂, less this stack's. The learned potential is poor for open 4f shells, so it melted Y in place of Sm, and only the DFT relaxation tells the two apart. There Sm is trivalent, with its 4f electrons held in the core, so their levels are left out of the gap.", "check_against_measurements": "This method missed its check: for six elements, differences between mean shifts were 0.32 V off, where 0.25 was allowed and predicting no change gives 0.44. That supports a large change's direction, and not its size. The other quantities are unchecked. No measured shift was compared for Sm.", "limits": "There is no silicon channel, gate metal or fixed charge, and the layer was put at the interface by hand. The potentials have no explicit long-range electrostatics. PET-MAD's energies favour large dipoles more than r²SCAN's do, so it probably exaggerates differences between layers. The slab's free faces can set its gap. The melt's height is fixed by an assumed volume for each oxide, which the added thickness mostly repeats.", "note": "This is one small glass. Its step scatters from glass to glass by 0.6 to 1.2 V, depending on the layer, so only the mean of many is a prediction. A state's shares are as our DFT code divides it among the atoms, and another division would give other shares.", "caution": "Some of these results are doubtful; see the notes after them.", "zero_of_the_shifts": "The blank only adds HfO₂ to HfO₂, which should shift nothing, yet its vacuum step lies 0.26 ± 0.05 V from that of the stack with no layer, for an unknown cause. So the zero of these shifts is unsure by about that much, and those from the blank were mostly more negative than the measured ones.", "threshold_shift_of_all_cells_V": {"mean": -0.612, "standard_error": 0.08, "cells": 127, "mean_from_the_stack_with_no_layer": -0.344}, "r2SCAN": {"vacuum_step_hafnia_less_silica_eV": -0.719, "slab_gap_eV": 4.168, "highest_filled_state_shares": {"O": 0.94, "Si": 0.0, "Hf": 0.05, "Sm": 0.01}, "lowest_empty_state_shares": {"O": 0.41, "Si": 0.0, "Hf": 0.58, "Sm": 0.01}, "threshold_shift_V": -1.284, "largest_force_left_eV_per_angstrom": 0.106, "dopants": {"Sm": {"effective_coordination_number": 5.44, "oxygen_bond_angstrom": 2.349, "share_of_its_oxygens_on_Si": 0.48, "share_of_its_oxygens_on_Hf": 0.55}}, "Si_O_Si_bridges": 41, "oxygens_on_one_Si": 14, "O_O_bonds": 0}, "structure_from_the_learned_potentials": {"cell_angstrom": [10.5, 10.5, 30.0], "elements": "O O Si O Si Si Si O O O O Si O O O O O O O Si O Si O Si O Si Si O O Si O Si O O O O O Si O O Si O Si Si O O Si O O O O Si Si O O O Si O Si O O O O O O O O Si O Si Si O Hf O O Hf O Hf O O Hf O Hf O O O O O Hf Hf O O Hf O O O O Hf O O Hf O O O O O O O Hf Hf O O O O Hf O Hf O Hf Hf O O Hf Hf Hf O O Hf O O Hf O Hf O O O O Hf O Hf O O O O Sm O O Sm O Sm O Sm O O Sm O Sm O O Sm Sm O O O", "tags": "01110001101101101001010101101101101111000100010111111011000110001001110122111111122221211221121121211211112212212122222112221121222221112211212111111111111111111111", "positions_angstrom": [[1.367, 3.552, 9.202], [2.688, 2.91, 11.517], [6.974, 4.701, 9.703], [4.211, 4.554, 12.873], [2.68, 0.043, 7.407], [1.785, 3.06, 7.705], [7.221, 2.867, 6.09], [4.489, 9.016, 13.506], [8.897, 9.25, 11.21], [1.906, 1.447, 7.638], [6.322, 9.115, 11.562], [4.859, 8.544, 12.034], [5.672, 4.278, 8.794], [9.103, 7.39, 14.495], [4.772, 6.898, 12.274], [3.459, 10.0, 8.753], [4.281, 2.103, 13.635], [0.466, 3.497, 6.78], [2.461, 7.602, 8.732], [3.201, 3.225, 13.06], [6.526, 1.433, 5.689], [4.002, 6.826, 17.232], [8.234, 2.994, 7.442], [7.501, 9.944, 10.745], [9.153, 5.465, 6.713], [8.52, 5.813, 14.098], [7.882, 2.522, 11.68], [6.089, 9.77, 6.923], [7.535, 0.974, 11.2], [5.923, 2.302, 13.955], [8.081, 5.749, 9.031], [10.48, 8.891, 11.012], [3.399, 5.162, 10.473], [5.876, 3.805, 6.303], [2.086, 0.44, 14.146], [0.15, 7.29, 11.15], [6.11, 5.366, 10.924], [2.09, 4.116, 10.587], [10.291, 7.312, 8.026], [7.688, 7.738, 7.501], [4.943, 3.433, 7.614], [9.894, 0.409, 14.049], [8.811, 6.591, 7.833], [9.366, 3.856, 6.56], [3.839, 0.305, 6.259], [3.758, 8.672, 10.872], [5.399, 0.698, 6.655], [0.95, 4.872, 11.452], [1.963, 3.447, 14.009], [9.156, 5.631, 12.583], [2.836, 6.329, 18.235], [0.171, 6.065, 12.198], [0.216, 7.313, 14.873], [5.242, 8.067, 8.713], [7.772, 3.458, 10.348], [6.018, 3.135, 15.319], [3.756, 8.474, 9.284], [8.5, 3.417, 5.171], [6.584, 8.789, 8.09], [6.627, 2.93, 12.66], [3.398, 7.834, 16.105], [1.533, 9.385, 7.11], [3.312, 3.668, 7.403], [7.314, 9.8, 9.139], [6.326, 0.755, 14.233], [0.505, 9.265, 9.503], [5.182, 1.82, 7.846], [0.788, 10.124, 13.792], [9.23, 2.64, 12.494], [4.627, 5.418, 11.544], [1.046, 8.33, 8.289], [0.784, 9.55, 12.25], [8.407, 9.652, 23.295], [4.909, 0.587, 24.822], [4.954, 1.599, 20.606], [3.224, 8.453, 20.668], [1.45, 9.529, 21.25], [6.101, 4.068, 17.073], [8.668, 9.95, 21.145], [0.032, 2.188, 16.391], [10.139, 3.726, 20.397], [10.154, 5.52, 23.013], [1.402, 4.4, 23.299], [3.157, 0.264, 23.01], [3.155, 5.511, 23.004], [1.794, 6.877, 20.729], [10.157, 0.269, 23.002], [5.488, 2.68, 18.237], [3.04, 5.432, 20.049], [6.656, 6.987, 24.395], [1.404, 0.586, 24.823], [10.011, 5.66, 19.711], [6.799, 8.814, 17.185], [1.402, 3.028, 24.773], [6.299, 4.978, 19.094], [2.976, 1.247, 16.924], [4.901, 3.029, 24.777], [6.584, 6.924, 19.586], [3.154, 2.985, 22.817], [7.283, 1.488, 19.598], [6.364, 3.264, 20.23], [8.403, 5.839, 24.829], [4.87, 9.583, 21.196], [1.554, 4.129, 21.174], [10.421, 8.56, 19.256], [9.793, 1.812, 19.826], [10.155, 8.242, 22.816], [6.655, 8.24, 22.812], [6.763, 10.456, 20.709], [10.156, 6.99, 24.401], [4.906, 5.838, 24.818], [5.248, 7.545, 17.964], [10.157, 2.993, 22.815], [8.214, 3.959, 21.035], [3.156, 6.984, 24.392], [3.156, 8.237, 22.808], [10.157, 1.736, 24.397], [6.657, 0.268, 23.005], [6.656, 1.734, 24.4], [1.432, 2.095, 17.879], [2.961, 3.523, 19.085], [8.407, 0.586, 24.823], [1.406, 9.651, 23.294], [3.156, 1.734, 24.401], [10.078, 7.328, 20.755], [4.612, 4.177, 21.098], [8.405, 8.281, 24.768], [3.175, 2.517, 20.813], [4.905, 8.279, 24.766], [8.408, 3.028, 24.771], [4.905, 4.396, 23.298], [6.656, 5.515, 23.007], [8.406, 4.403, 23.3], [8.033, 3.687, 17.382], [0.42, 0.237, 18.064], [6.677, 9.17, 19.254], [1.408, 8.28, 24.767], [4.907, 9.65, 23.294], [4.507, 6.839, 20.412], [0.117, 10.498, 20.089], [1.408, 5.838, 24.824], [0.245, 3.722, 18.434], [6.651, 2.989, 22.82], [8.112, 7.117, 20.8], [7.982, 9.855, 14.46], [1.912, 1.284, 19.876], [7.798, 7.008, 17.872], [5.144, 6.891, 14.562], [8.18, 10.216, 16.605], [4.068, 0.135, 15.01], [0.404, 6.875, 16.418], [4.382, 0.632, 18.439], [6.589, 8.334, 15.26], [6.945, 5.79, 14.186], [9.482, 5.401, 17.472], [4.75, 5.583, 16.418], [10.435, 2.793, 14.296], [2.989, 9.287, 18.868], [0.905, 6.514, 13.615], [1.405, 8.701, 17.474], [8.799, 1.61, 17.695], [0.762, 8.857, 14.906], [9.348, 4.811, 15.084], [5.318, 10.19, 16.845]]}, "structure_after_r2SCAN": {"cell_angstrom": [10.5, 10.5, 30.0], "elements": "O O Si O Si Si Si O O O O Si O O O O O O O Si O Si O Si O Si Si O O Si O Si O O O O O Si O O Si O Si Si O O Si O O O O Si Si O O O Si O Si O O O O O O O O Si O Si Si O Hf O O Hf O Hf O O Hf O Hf O O O O O Hf Hf O O Hf O O O O Hf O O Hf O O O O O O O Hf Hf O O O O Hf O Hf O Hf Hf O O Hf Hf Hf O O Hf O O Hf O Hf O O O O Hf O Hf O O O O Sm O O Sm O Sm O Sm O O Sm O Sm O O Sm Sm O O O", "tags": "01110001101101101001010101101101101111000100010111111011000110001001110122111111122221211221121121211211112212212122222112221121222221112211212111111111111111111111", "positions_angstrom": [[1.367, 3.552, 9.202], [2.715, 2.885, 11.464], [7.007, 4.665, 9.682], [4.309, 4.516, 12.785], [2.68, 0.043, 7.407], [1.785, 3.06, 7.705], [7.221, 2.867, 6.09], [4.454, 8.908, 13.488], [8.885, 9.213, 11.212], [1.906, 1.447, 7.638], [6.328, 9.081, 11.577], [4.847, 8.508, 12.01], [5.672, 4.278, 8.794], [9.09, 7.251, 14.367], [4.754, 6.867, 12.135], [3.459, 10.0, 8.753], [4.357, 1.996, 13.391], [0.466, 3.497, 6.78], [2.461, 7.602, 8.732], [3.303, 3.188, 12.976], [6.526, 1.433, 5.689], [3.896, 6.577, 17.211], [8.234, 2.994, 7.442], [7.495, 9.915, 10.746], [9.153, 5.465, 6.713], [8.518, 5.652, 13.988], [7.974, 2.467, 11.622], [6.089, 9.77, 6.923], [7.51, 0.939, 11.184], [5.954, 2.197, 13.874], [8.081, 5.749, 9.031], [10.463, 8.845, 10.986], [3.437, 5.12, 10.398], [5.876, 3.805, 6.303], [1.956, 0.51, 14.06], [0.099, 7.239, 11.067], [6.174, 5.341, 10.901], [2.121, 4.098, 10.556], [10.291, 7.312, 8.026], [7.688, 7.738, 7.501], [4.943, 3.433, 7.614], [9.824, 0.294, 13.972], [8.811, 6.591, 7.833], [9.366, 3.856, 6.56], [3.839, 0.305, 6.259], [3.752, 8.723, 10.86], [5.399, 0.698, 6.655], [0.991, 4.852, 11.405], [2.167, 3.471, 14.02], [9.148, 5.525, 12.461], [2.775, 5.975, 18.205], [0.149, 6.012, 12.113], [0.195, 7.207, 14.778], [5.242, 8.067, 8.713], [7.772, 3.392, 10.286], [5.833, 2.968, 15.27], [3.756, 8.474, 9.284], [8.5, 3.417, 5.171], [6.584, 8.789, 8.09], [6.814, 2.888, 12.712], [3.274, 7.584, 16.098], [1.533, 9.385, 7.11], [3.312, 3.668, 7.403], [7.314, 9.8, 9.139], [6.333, 0.654, 14.16], [0.505, 9.265, 9.503], [5.182, 1.82, 7.846], [0.737, 10.06, 13.732], [9.407, 2.539, 12.262], [4.671, 5.385, 11.449], [1.046, 8.33, 8.289], [0.798, 9.474, 12.203], [8.277, 9.3, 23.284], [4.779, 0.235, 24.811], [4.849, 1.329, 20.648], [3.105, 8.124, 20.681], [1.303, 9.163, 21.247], [5.955, 3.825, 17.076], [8.52, 9.591, 21.144], [0.152, 2.082, 16.321], [9.982, 3.398, 20.495], [10.025, 5.167, 23.002], [1.273, 4.048, 23.288], [3.027, -0.088, 23.0], [3.026, 5.159, 22.993], [1.698, 6.551, 20.718], [10.027, -0.083, 22.992], [5.341, 2.432, 18.233], [2.919, 5.129, 20.02], [6.527, 6.635, 24.384], [1.275, 0.234, 24.812], [10.001, 5.344, 19.713], [6.799, 8.574, 17.118], [1.273, 2.676, 24.762], [6.207, 4.714, 19.076], [2.795, 0.687, 16.965], [4.772, 2.677, 24.766], [6.457, 6.674, 19.535], [3.025, 2.633, 22.806], [7.145, 1.221, 19.578], [6.223, 2.984, 20.218], [8.274, 5.487, 24.818], [4.753, 9.274, 21.164], [1.456, 3.781, 21.165], [10.297, 8.318, 19.201], [9.607, 1.463, 20.149], [10.026, 7.89, 22.805], [6.526, 7.888, 22.801], [6.664, 10.183, 20.709], [10.027, 6.637, 24.39], [4.776, 5.486, 24.807], [5.158, 7.31, 17.911], [10.027, 2.641, 22.804], [8.056, 3.688, 21.046], [3.027, 6.632, 24.381], [3.026, 7.885, 22.797], [10.028, 1.384, 24.386], [6.528, -0.084, 22.994], [6.527, 1.382, 24.39], [1.411, 1.863, 17.873], [2.754, 3.189, 19.01], [8.278, 0.234, 24.812], [1.276, 9.299, 23.283], [3.027, 1.382, 24.39], [9.986, 7.055, 20.693], [4.454, 3.875, 21.047], [8.276, 7.929, 24.758], [3.042, 2.206, 20.804], [4.776, 7.927, 24.755], [8.278, 2.676, 24.76], [4.776, 4.044, 23.287], [6.527, 5.163, 22.996], [8.277, 4.051, 23.29], [7.893, 3.492, 17.221], [0.225, 0.136, 18.112], [6.546, 8.949, 19.2], [1.279, 7.927, 24.756], [4.778, 9.298, 23.284], [4.392, 6.533, 20.374], [-0.002, 10.224, 20.131], [1.278, 5.486, 24.814], [-0.125, 3.184, 18.522], [6.521, 2.637, 22.809], [8.021, 6.817, 20.707], [7.921, 9.59, 14.293], [1.82, 0.94, 19.904], [7.711, 6.763, 17.838], [5.026, 6.622, 14.493], [8.191, 9.919, 16.514], [4.042, 0.078, 14.979], [0.349, 6.748, 16.309], [4.366, 0.191, 18.517], [6.531, 8.056, 15.23], [6.948, 5.612, 14.066], [9.422, 5.166, 17.427], [4.644, 5.329, 16.4], [10.604, 2.654, 14.177], [2.892, 8.927, 18.885], [0.904, 6.451, 13.512], [1.319, 8.651, 17.346], [8.763, 1.425, 17.701], [0.75, 8.763, 14.807], [9.37, 4.665, 14.953], [5.357, 9.984, 16.762]]}, "notes_on_the_results": {"known_limit": "Where our DFT code holds a lanthanide's 4f shell in the core, it uses pslibrary's PAW files with an added f projector. That projector was set by agreement with VASP, so a repeat in VASP isn't wholly independent. "}, "run_times": ["melt and quench of 2 cells with the learned potential PET-MAD, 64 runs (164 atoms): 2,172 to 5,386 s each on 4 vCPUs (AMD EPYC, Intel Xeon).", "r²SCAN relaxation in our DFT code, 128 runs (164 atoms): 154 to 1,190 s each on 16 vCPUs (AMD EPYC, Intel Xeon).", "HSE06 single point in our DFT code, 4 runs (164 atoms): 457 to 624 s each on 16 vCPUs (AMD EPYC)."]}